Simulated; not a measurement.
{"formula": "CeMoO4Cl", "space_group": "Pc", "property": "a calculation that gave no result", "of": "relaxed structure and ground state", "method": {"name": "HSEsol", "program": "The DFT code and perhaps", "in_general": "The crystal is relaxed with density functional theory in a plane-wave PAW code, using HSEsol, a hybrid of PBEsol with a quarter of exact exchange at short range, with spin. DFT starts from a learned potential's guess (PET-MAD or PET-OMat) where that lies near the starting structure, and from the starting structure too where the guess goes far. A few collinear magnetic orders are tried wherever a moment survives, and the relaxation keeps the starting symmetry unless such an order lowers it. All this is at 0 K, for perfectly ordered crystals, without zero-point energy, spin–orbit coupling, a Hubbard U or long-range dispersion forces. Here r²SCAN relaxes each crystal first and searches its magnetic orders. HSEsol then relaxes it again on a coarser k-mesh, and its energy is corrected to the usual mesh by the change that r²SCAN shows between the two. In HSE06, where we tested it, that leaves an error of about 2 meV per atom in an insulator, and up to 20 in a metal. Where both functionals give a crystal no moments and a gap of over 0.15 eV, and r²SCAN shows that the coarser mesh displaces its structure, that is corrected in the same way."}, "notes": ["Its times may leave out other runs that it had begun."], "structure": {"relaxed_in": null, "starting_structure": "a measured one from the Crystallography Open Database", "before_relaxation": {"space_group": "Pc", "cell": {"a": 9.551, "b": 5.793, "c": 7.95, "beta": 90.01}, "sites": [["Ce", "2a", 0, 0.0497, 0], ["Ce", "2a", 0.414, 0.4504, 0.2494], ["Mo", "2a", 0.5642, 0.002, 0.0349], ["Mo", "2a", 0.8492, 0.4941, 0.7833], ["O", "2a", 0.4694, 0.2714, 0.5238], ["O", "2a", 0.4751, 0.2634, 0.9682], ["O", "2a", 0.5465, 0.0702, 0.2514], ["O", "2a", 0.6711, 0.4984, 0.2404], ["O", "2a", 0.7446, 0.0269, 0.5009], ["O", "2a", 0.8568, 0.4391, 0.0015], ["O", "2a", 0.9351, 0.2304, 0.2746], ["O", "2a", 0.9403, 0.239, 0.7199], ["Cl", "2a", 0.1822, 0.4896, 0.9986], ["Cl", "2a", 0.2301, 0.0092, 0.2474]]}}, "notes_on_the_results": {"notes": ["It was stopped before it finished."]}, "run_times": {"this_calculation": ["The learned potential PET-MAD, first guess at the structure, which DFT may not use (28 atoms): 16 s on 4 vCPUs (AMD EPYC).", "r²SCAN single point, with its SCF unconverged, 2 runs (28 atoms, 24 k-points, spin-polarised): 1.9 min each on 16 vCPUs (AMD EPYC).", "r²SCAN single point, 27 runs (spin-polarised): from 73 s (28 atoms, 32 k-points, light settings) to 31 min (56 atoms, 18 k-points, light settings) on 16 vCPUs, summing to 3.3 h.", "r²SCAN single point (28 atoms, 32 k-points, light settings): 2.8 min on 4 vCPUs (Intel Xeon).", "r²SCAN relaxation, with its SCF unconverged, 3 runs (spin-polarised): from 1.8 min (28 atoms, 24 k-points) to 7.4 min (56 atoms, 24 k-points) on 16 vCPUs, summing to 16 min.", "r²SCAN relaxation, 2 runs (spin-polarised): 16 min (56 atoms, 24 k-points, 9 steps) and 33 min (28 atoms, 90 k-points, 18 steps) on 32 vCPUs (AMD EPYC).", "r²SCAN relaxation (28 atoms, 24 k-points, spin-polarised, 7 steps): 9.8 min on 16 vCPUs (AMD EPYC).", "HSEsol single point, with its SCF unconverged (56 atoms, 4 k-points, spin-polarised): 3.3 min on 16 vCPUs (AMD EPYC).", "HSEsol single point, 4 runs (spin-polarised): from 11 min (28 atoms, 8 k-points) to 1.9 h (56 atoms, 4 k-points) on 16 vCPUs, summing to 3.7 h.", "PBEsol+U single point, with its SCF unconverged, 4 runs (spin-polarised): from 2.7 min (28 atoms, 8 k-points) to 7.5 min (56 atoms, 4 k-points) on 4 vCPUs (AMD EPYC), summing to 22 min.", "PBEsol+U single point, 2 runs (spin-polarised): 6.5 min (56 atoms, 4 k-points) and 7.5 min (28 atoms, 8 k-points) on 16 vCPUs.", "PBEsol+U single point (28 atoms, 8 k-points, spin-polarised): 27 s on 4 vCPUs (AMD EPYC).", "PBEsol+U search for the lowest filling of the orbitals, with its SCF unconverged (56 atoms, 4 k-points, spin-polarised, light settings): 7.4 min on 4 vCPUs (AMD EPYC).", "PBEsol+U search for the lowest filling of the orbitals (28 atoms, 8 k-points, spin-polarised, light settings): 4.7 min on 4 vCPUs (AMD EPYC).", "HSEsol relaxation, unfinished, 2 runs (56 atoms, 4 k-points, spin-polarised): 5.0 h each on 16 vCPUs (AMD EPYC).", "Together these used 313 vCPU-hours."]}}